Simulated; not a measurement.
{"formula": "Sc2RuGa", "space_group": "P4/mmm", "property": "optical response and colour of a metal", "method": {"name": "r²SCAN", "program": "dft", "known_error": "In our tests on 21 metals, its reflectance near 633 nm missed the measured one by 4 percentage points in the median, but by 19 to 28 in copper, TiN and AuAl₂, and in an earlier test by 38 in VN."}, "notes": ["The spectrum is that of independent particles, without local fields or spin–orbit coupling. The free electrons' damping isn't calculated, but taken as 0.1 eV. The transitions between bands are smeared by 0.1 eV, and their lifetimes, which would smooth peaks and dips, are left out.", "A reflectance is a flat surface's at normal incidence, and the colour is that of its mirror reflection in daylight. They and ε are means over polarisations. The film is free-standing and has that mean ε, and the sunlight is AM1.5G. The sphere is far smaller than the wavelength, and a value for a range is a mean over photon energy. The dip is the lowest clear local minimum from 390 to 750 nm, and its place is only rough.", "The lowest plasmon is taken as the first energy at which ε₁ rises through zero with an ε₂ under 2, or under 5 if that zero is sharp. The strongest peak of energy loss can lie far higher. Over 8 eV ε₁ often grazes zero, so the plasmon can be many eV wide, and another zero could have counted. Its energy hasn't been tested against measurement."], "caution": "The crystal's structure or ground state is in some doubt; see the notes after the results.", "values": {"unscreened_plasma_energy_of_free_electrons_eV": 4.71, "least_unscreened_plasma_energy_over_polarisations_eV": 4.27, "polarisation_of_plasmon_and_onset": "across c", "lowest_plasmon_eV": 14.45, "interband_onset_eV": null, "reflectance_percent": {"450 nm": 46, "550 nm": 50, "633 nm": 49, "650 nm": 50}, "permittivity_at_633_nm": {"ε1": 2.5, "ε2": 18}, "dip_in_reflectance": {"wavelength_nm": 450, "reflectance_percent": 46}, "interband_ε2": {"0.5 eV": 27, "0.75 eV": 22, "1 eV": 23, "1.25 eV": 27, "1.5 eV": 24, "2 eV": 17, "3 eV": 16, "5 eV": 9.7}, "colour_CIELAB": {"L*": 76, "a*": -1, "b*": 3, "C*": 3}, "sunlight_absorbed_by_an_opaque_piece_percent": 45, "daylight_through_a_10_nm_film_percent": 26, "width_of_hyperbolic_range_eV": 0.0, "absorption_of_a_small_sphere_in_water_um2_per_um3": {"400 to 700 nm": 14, "700 to 1350 nm": 5.7}, "mean_interband_ε2_from_800_to_2500_nm": 24}, "structure": {"cell": {"a": 4.559, "c": 3.335}, "sites": [["Sc", "2e", 0, 0.5, 0.5], ["Ru", "1a", 0, 0, 0], ["Ga", "1c", 0.5, 0.5, 0]], "relaxed_in": "r²SCAN", "starting_structure": "a calculated one from the Open Quantum Materials Database"}, "ground_state": {"method": "r²SCAN", "program": "dft", "energy_above_hull_meV_per_atom": 47, "magnetic_order": "none"}, "notes_on_the_results": {"notes": ["The free electrons' plasma energy is 4.71 eV (4.9 across c and 4.3 along c). The plasmon is given for light polarised across c, where the crystal conducts best. That polarisation's ε₁ first rises through zero at 1.64 eV, but with an ε₂ of 17 that is too damped to count as a plasmon. The lowest zero that is sharp, or has little loss, is the plasmon at 14.45 eV.", "Up to 8 eV, the mean ε₂ of the transitions between bands has a local peak of 27 at 1.2 eV. For light polarised across c, the ε₂ of the transitions between bands is already over 1 at 0.3 eV, the lowest energy that is looked at, so no onset is given. A clear window, in which it stays under 1 just above the plasmon, is looked for only where the plasmon lies under 5 eV.", "At 633 nm, depending on the polarisation, it reflects 47% across c and 54% along c, a contrast of 7 points.", "The absorption of a small sphere of it in water has no strong, clear peak between 0.5 and 5 eV, but rises to 55 μm² per μm³ by 5 eV. The sphere's plasmon needs ε₁ near −3.5 and a small ε₂.", "From 0.70 eV to 1.63 eV, ε₁ is negative for one polarisation and positive for another, and that is the widest of several such stretches. But to count as hyperbolic it has to be larger in size than ε₂ in both, and no such range is 0.05 eV wide. Within that stretch it comes nearest at 0.87 eV, where ε is −15 + 22i across c and 13 + 19i along c.", "The remaining notes are on the crystal's structure and ground state.", "The crystal lies 47 meV per atom above another structure of this formula, one built by analogy with a form of Sc₂RuIn, in space group P4/mmm too but with its atoms arranged differently."]}, "run_times": {"this_property": ["r²SCAN single point with independent-particle optics (4 atoms, 882 k-points, 441-point k-mesh for the optics, 63 bands, k·p interpolation between the k-points): 42 s on 4 vCPUs (Intel Xeon)."]}}